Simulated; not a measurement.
{"formula": "Fe4CoAl2", "space_group": "R-3m", "property": "pair of antisites", "of": {"defect": "Co and Fe on each other's sites", "charge": 0}, "method": {"name": "r²SCAN supercell, relaxed in a fixed cell", "program": "dft", "known_error": "It wasn't checked against measurement; in our tests larger cells changed it by up to 0.52 eV, and may change it by more where the two atoms aren't neighbours or leave their sites."}, "notes": ["Two nearby atoms of unlike elements, from among Al, Co and Fe, were exchanged in a ferromagnetic supercell of 77 atoms that repeats every 10.3 Å, and all atoms were relaxed in the fixed cell.", "An element's sites are numbered in the order in which the structure lists them.", "The remaining notes are on the crystal's structure and ground state.", "r²SCAN puts the magnetic metals Cr, Fe and Co too low in energy beside many of their compounds, so one that has been made can seem unstable, most of all where that element is among its competing phases.", "r²SCAN can give a metal moments that are too large, or that the real one lacks, and can choose the wrong order."], "structure": {"cell": {"a": 4.079, "c": 17.462}, "sites": [["Fe", "6c", 0, 0, 0.1369], ["Fe", "6c", 0, 0, 0.4339], ["Co", "3a", 0, 0, 0], ["Al", "6c", 0, 0, 0.2844]], "relaxed_in": "r²SCAN", "starting_structure": "a calculated one from the Alexandria database"}, "values": {"energy_to_exchange_two_nearby_atoms_eV": -0.03}, "ground_state": {"method": "r²SCAN", "program": "dft", "energy_above_hull_meV_per_atom": 54, "magnetic_order": "ferromagnetic"}, "notes_on_the_results": {"notes": ["The cheapest pair is Co–Fe2 (2.94 Å), whose exchange takes −0.03 eV. Since that is below zero, the crystal is lower with some atoms exchanged than in this order.", "The mean distance to the atoms that were nearest to each site goes from 2.48 to 2.52 Å with Fe on Co's site (2 Fe and 6 Al, which end at 2.41 to 2.56 Å) and from 2.46 to 2.45 Å with Co on Fe2's site (4 Fe and 3 Al).", "The exchanged atoms' moments: Fe +2.4 μB, against +2.4 on its own site; Co +1.6 μB, against +1.3 on its own site. Each is counted in a sphere whose size follows the atom's shortest bond, so part of a change can come from that. It changes the crystal's net moment by +0.49 μB.", "A learned potential (PET-OMat) gave DFT its first guesses, and found no other low minimum by pushing the atoms around this pair, leaving aside any in which it goes back. Also relaxed: Al–Fe1 (2.57 Å), 0.03 eV higher; Al–Fe1 (2.81 Å), 0.05 eV higher; Co–Fe1 (2.39 Å), 0.14 eV higher; Al–Fe2 (2.52 Å), 0.22 eV higher; Al–Fe2 (2.61 Å), 0.35 eV higher. Part of that comparison is only on the relaxation's coarser k-points. A further pair was relaxed only with that potential, which puts Al–Co (2.51 Å) higher, though it can misrank them."]}, "run_times": {"this_property": ["The learned potential PET-OMat, relaxations of a supercell with an antisite pair (77 atoms, 7 defect positions): 33 s on 16 vCPUs (AMD EPYC).", "r²SCAN relaxation in a fixed cell, 2 runs (77 atoms, 3×3×3 k-mesh, spin-polarised, 4 steps): 10 to 11 s each on one H100 GPU.", "r²SCAN relaxation in a fixed cell, 5 runs (77 atoms, 3×3×3 k-mesh, spin-polarised): from 2.9 min to 7.8 min (both of those: 4 steps) on 16 vCPUs, summing to 26 min.", "r²SCAN single point, 5 runs (77 atoms, 3×3×3 k-mesh, spin-polarised): 1.7 to 15 min each on 16 vCPUs, summing to 26 min.", "r²SCAN single point, 6 runs (77 atoms, spin-polarised): from 8 s (3×3×3 k-mesh) to 28 s (180 k-points) on one H100 GPU, summing to 1.8 min.", "r²SCAN single point, 2 runs (7 atoms, spin-polarised): 88 s (297 k-points) and 2.8 min (1,980 k-points) on 4 vCPUs.", "r²SCAN single point (77 atoms, 180 k-points, spin-polarised): 14 min on 32 vCPUs (Intel Xeon).", "Together these used 22 vCPU-hours and 2.2 min of an H100.", "Its runs, timed or not, include those on the perfect crystal."]}}